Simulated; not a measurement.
{"formula": "W2Ni3Si", "space_group": "P6_3/mmc", "property": "magnetic moments under pressure", "method": {"name": "r²SCAN, from cells of slightly less and more volume with the shape and atoms relaxed, at 0 K", "program": "dft", "known_error": "In our tests of r²SCAN on three strongly magnetic metals, the net moment's fall with pressure was within 12% of the measured one in two of them, but three times too small in YFe₂, and in 29 crystals whose d ln m/d ln V was 1 or more, another meta-GGA found no magnetic order in half, and typically differed by a factor of two in the rest."}, "notes": ["The values leave out spin–orbit coupling."], "caution": "The crystal's structure or ground state is in some doubt; see the notes after the results.", "structure": {"cell": {"a": 4.722, "c": 7.471}, "sites": [["W", "4f", "1/3", "2/3", 0.0654], ["Ni", "6h", 0.8304, 0.6608, 0.25], ["Si", "2a", 0, 0, 0]], "relaxed_in": "r²SCAN", "starting_structure": "a calculated one from the Materials Project"}, "values": {"log_moment_slope_with_log_volume": 2.71, "hydrostatic_bulk_modulus_GPa": 286}, "ground_state": {"method": "r²SCAN", "program": "dft", "energy_above_hull_meV_per_atom": 7, "magnetic_order": "ferromagnetic", "kind_of_order_is_decided_in_this_method": false}, "notes_on_the_results": {"notes": ["With 2% less and more volume (steps of 0.02 in ln V), and the shape and atoms relaxed, in the same magnetic order, the pressure changes by +5.99 and −5.47 GPa, which is a bulk modulus of 286 GPa. Each 1% of volume changes a by 0.36% and c by 0.29%.", "The integral of the spin density's size, which is 0.31 μB per atom, changes by −5.67% when squeezed and by +5.18% when stretched, so d ln m/d ln V is 2.71. The net moment changes by −0.089 and +0.081 μB per formula unit.", "The remaining notes are on the crystal's structure and ground state.", "The crystal lies 7 meV per atom above another structure of this formula, one from our own calculations in space group R-3m.", "The magnetic order is undecided, since the lowest states are too close to rank with confidence. DFT often gives a metal weak moments that the real one lacks, so this one's may not be real."]}, "run_times": {"this_property": ["r²SCAN relaxation in a fixed cell, 5 runs (12 atoms, 847 k-points, spin-polarised): from 24 s to 35 s (both of those: 3 steps) on 16 vCPUs (Intel Xeon), summing to 2.4 min."]}}